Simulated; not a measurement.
{"formula": "Lu4Hf3O12", "space_group": "P-1", "property": "band gap's change with temperature", "method": {"name": "the non-adiabatic theory of Allen, Heine and Cardona, with r²SCAN's electrons and harmonic phonons from displaced atoms in a supercell, and a learned potential's thermal expansion", "program": "VASP 6.6.1, with our DFT code for the Born charges, the electronic permittivity and the expansion's effect on the gap; UPET 0.3.1 for the learned potentials; phonopy 4.13.0 to test the phonons; and our own scripts for the force constants, the longest polar waves, Fröhlich's estimate and the expansion", "known_error": "In our tests on tetrahedral group IV, III–V and II–VI semiconductors, 12 slopes near 300 K were typically 12% off measurement, mostly too gentle, and 15 zero-point shifts 40% off (most against the values in Miglio et al., arXiv:2011.12765), mostly too large in size, but other crystals may err far more: in LiH the method missed nearly all of the gap's measured fall from 0 to 300 K."}, "notes": ["Each shift, and each change of the cell, is from the static crystal, whose atoms are at rest. A band edge's shift is positive upward in energy. The edges' wave vectors are the ground state's, and a real or warm crystal may order its valleys otherwise. Excitons, spin–orbit coupling and the phonons' anharmonicity are left out.", "The thermal expansion is by the quasi-harmonic approximation to first order, in the learned potential PET-MAD, on a structure that the potential relaxed and DFT didn't. Its strains are put on the cell that is given, and DFT gives their effect on the gap.", "Such potentials' expansions are typically 10 to 20% off measurement, and sometimes far more, and they often err on which axis expands more.", "The phonons were calculated in one supercell, of 76 atoms and with one wave vector for its electrons, and interpolated to a mesh of 12×12×12, with a correction for longer polar waves.", "A broadening of the levels by 20 meV leaves the polar phonons' part of the slope unsure by about 20%, and usually too steep.", "With Lu and Hf, spin–orbit coupling can change an edge and its shift.", "Those runs hold the 4f electrons of Lu in the core.", "Fröhlich's binding, αħω, is what the field of the polar phonons alone would give a carrier at its band edge, and is only for comparison. Its mass is the square of the mean of √m over directions and over the edge's bands, a polar phonon's energy from the edge.", "The gap at 300 K is the ground state's gap without spin–orbit coupling plus the shift, so it has that gap's error.", "The remaining notes are on the crystal's structure and ground state.", "The gap in r²SCAN is typically 20 to 30% too narrow, by our tests.", "With spin–orbit coupling a gap in r²SCAN is usually too narrow, so it needn't be nearer the real one than the gap without."], "caution": "Some of these results are doubtful; see the notes after them.", "structure": {"cell": {"a": 6.237, "b": 6.259, "c": 6.438, "alpha": 99.86, "beta": 98.75, "gamma": 99.48}, "sites": [["Lu", "2i", 0.3063, 0.1349, 0.6112], ["Lu", "2i", 0.3882, 0.6986, 0.8662], ["Hf", "1a", 0, 0, 0], ["Hf", "2i", 0.1509, 0.6039, 0.3291], ["O", "2i", 0.0284, 0.6771, 0.8864], ["O", "2i", 0.0822, 0.9185, 0.3075], ["O", "2i", 0.1721, 0.4267, 0.5736], ["O", "2i", 0.3157, 0.0699, 0.941], ["O", "2i", 0.4142, 0.5812, 0.1787], ["O", "2i", 0.4149, 0.8116, 0.5681]], "relaxed_in": "r²SCAN", "starting_structure": "a guess, made by putting other elements into another crystal's structure, and relaxing or resizing it with learned potentials"}, "values": {"slope_at_300_K_meV_per_K": -1.01, "zero_point_shift_meV": -657, "shift_at_300_K_meV": -832, "change_from_0_to_300_K_meV": -175, "band_gap_at_300_K_in_r²SCAN_eV": 4.21, "by_vibrations_at_a_fixed_lattice": {"slope_at_300_K_meV_per_K": -0.95, "zero_point_shift_meV": -641, "shift_at_300_K_meV": -810}, "by_thermal_expansion": {"slope_at_300_K_meV_per_K": -0.05, "zero_point_shift_meV": -15, "shift_at_300_K_meV": -22}, "valence_edge_at_a_fixed_lattice": {"at": "Γ", "slope_at_300_K_meV_per_K": 0.47, "zero_point_shift_meV": 374, "shift_at_300_K_meV": 459}, "conduction_edge_at_a_fixed_lattice": {"at": "Γ", "slope_at_300_K_meV_per_K": -0.49, "zero_point_shift_meV": -267, "shift_at_300_K_meV": -351}, "frohlich_coupling": {"hole": 6.1, "electron": 3.1}, "frohlich_binding_meV": {"hole": 422, "electron": 216}, "frohlich_mass_m_e": {"hole": 5.3, "electron": 1.4}, "mean_electronic_permittivity": 4.2, "mean_static_permittivity": 18.5, "mean_polar_phonon_meV": 69, "mean_phonon_meV": 41, "rms_displacement_along_one_axis_pm": {"O": {"0 K": 5.3, "300 K": 7.5}, "Lu": {"0 K": 2.9, "300 K": 6.3}, "Hf": {"0 K": 2.7, "300 K": 5.8}}, "volume_change_in_a_learned_potential_percent": {"0 K": 0.63, "300 K": 0.98}, "axes_change_at_300_K_in_a_learned_potential_percent": {"a": 0.41, "b": 0.36, "c": 0.21}}, "ground_state": {"method": "r²SCAN", "program": "our DFT code", "energy_above_hull_meV_per_atom": 0, "band_gap_eV": 5.04, "band_gap_with_spin_orbit_eV": 4.89, "magnetic_order": "none"}, "notes_on_the_results": {"notes": ["Relaxed again for the vibrations, in the same cell, the atoms move by up to 0.02 Å.", "A second learned potential, PET-OMat, gives its own expansion, likewise of a structure that it relaxed, which moves the gap by −13 meV at 0 K and −16 meV at 300 K, with a slope of −0.045 meV/K.", "Halving that mesh moves the shifts at 0 and 300 K by 10 and 8 meV, and the slope by 0.03 meV/K.", "Another valley lies close to the valence edge, and may shift differently.", "A hole couples so strongly that it may well trap itself, which this theory leaves out.", "Another valley lies close to the conduction edge, and may shift differently.", "In VASP's runs for the vibrations, the gap between the wave vectors of the ground state's edges is 5.22 eV before any shift."]}, "run_times": {"this_property": ["Our DFT code, r²SCAN single point (19 atoms, 48 k-points): 23 s on 4 vCPUs (AMD EPYC).", "Our DFT code, r²SCAN single point, 7 runs (19 atoms, 180 k-points): 14 to 24 s each on 16 vCPUs (AMD EPYC), summing to 2.1 min.", "Our DFT code, r²SCAN DFPT permittivity and Born charges with their ground state (19 atoms, 48 k-points, further k-points of its own for the field's response): 25 s on 16 vCPUs (AMD EPYC).", "The learned potential PET-MAD, relaxation, and quasi-harmonic phonons in supercells (19-atom unit cell): 6.3 min on 16 vCPUs (AMD EPYC).", "Our DFT code, r²SCAN single point with band energies, 7 runs (19 atoms, 48 k-points, bands at 76 k-points): 11 to 16 s each on 16 vCPUs (AMD EPYC), summing to 92 s.", "The learned potential PET-OMat, relaxation, and quasi-harmonic phonons in supercells (19-atom unit cell): 4.7 min on 16 vCPUs (AMD EPYC).", "Our DFT code, r²SCAN single point with band energies (19 atoms, 48 k-points, bands at 15 k-points): 21 s on 4 vCPUs (AMD EPYC).", "Our DFT code, r²SCAN single point with band energies, 5 runs (19 atoms, 48 k-points): from 9 s (bands at 45 k-points) to 14 s (bands at 44 k-points) on 16 vCPUs (AMD EPYC), summing to 53 s."]}}